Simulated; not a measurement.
{"film": "amorphous Na₂Si₂O₅", "guest": "K", "charge": "+1", "method": "Plane-wave PAW DFT in our DFT code, at Γ, in fixed periodic cells with one added atom of the guest. Many starts were proposed by a learned potential, and r²SCAN found every structure here, with a cutoff of 330 eV, coarse grids and a held total spin. Energies are single points at those structures, with a free spin and the program's search for lower electronic states, in r²SCAN, r²SCAN+rVV10 and PBEsol at 570 eV, and in HSE06 and DD-PBE0 at 510 eV. (The cutoffs are smooth, and the program's warnings quote their upper ends, 10% higher.) Another method may prefer another site, spin or path than r²SCAN's. DD-PBE0 is PBE0 with 1/ε∞ of exact exchange, here 0.44. A full shell with a wide gap was tested for a magnetic state only in r²SCAN. There is no spin–orbit coupling, and no thermal or zero-point term. A cell's highest filled and lowest empty Kohn–Sham levels are given where they lie at the guest, shifted for its images, which can put them outside the gap.", "cells": "The film is modelled by 6 periodic cells, with no surface, which were chosen from 8 for a low energy, a wide gap and few dangling bonds. First the learned potential PET-MAD-S 1.6 quenched them from the melt at a median rate of about 70 K/ps, with springs to keep hot anions from pairing. r²SCAN, in an earlier build of our DFT code, then aged each by keeping whichever of over 100 local disturbances lowered it, and r²SCAN+rVV10 relaxed it to zero stress. This record uses 2 of them.", "check_against_measurements": "This film and charge haven't been checked. In the method's main check, which it missed, singly charged ions' barriers in SiO₂ and As₂Se₃ were about a quarter too low. Six looser comparisons were from 56% too low to 31% too high, and four disputed or doubtful measurements were missed by factors of 2 to 9.", "known_errors": "Cells' barriers scatter by a median 21% of their mean. A missed chain leaves a barrier too high, and a missed site too low. Searched twice as hard from another seed, 11 barriers under 2.8 eV moved by a mean of 7% (37% at worst). Higher ones are usually too high: 11 moved by a mean of 12% (39% at worst), mostly downwards. The RPA, at r²SCAN's structures, differed from 113 full shells' barriers by a mean of 4%, and VASP's r²SCAN from 14 barriers by 1%. In cells four times as large, 9 barriers at charge +1 moved by a mean of 1.4%, and 3 other saddles weren't found again. Real films have rarer and deeper traps, and other defects, than a few small cells do.", "film_alone": {"atoms_in_a_cell": {"Na": 24, "O": 60, "Si": 24}, "density_g_per_cm3": 2.49, "r²SCAN_permittivity_at_Γ_as_a_median_of_three_cells": {"static": 5.92, "optical": 2.27}, "gap_at_Γ_eV": {"r²SCAN": 4.28, "r²SCAN+rVV10": 4.16, "PBEsol": 3.69, "HSE06": 5.36, "DD-PBE0": 8.0}}, "definitions": "A cell's barrier is the highest top on the lowest chain of hops found that takes the guest from its lowest site to a site at least 10 Å away, and counts from the lowest site. The search, in r²SCAN, pulled the guest from the low sites in many directions, ran elastic bands between some of them, converged the saddles that mattered, and relaxed to both sides of each. The other methods were run only at the first site and r²SCAN's one or two highest tops, so they can miss their own highest. It's that atom's own barrier, with no field and no other defect. The charge is the whole cell's, and the barrier has no correction for its images. The film's strain energy is that of its atoms as they stand, with the guest taken away, over the untouched film. Its lasting change compares the last site with the first, each emptied and relaxed. Two of the film's atoms count as bonded up to 0.33 Å over their covalent radii's sum, unless both are Si, Ge, B or P and they share two or more N, O or C neighbours. A bond is listed as broken or made only if their distance also changes by over 0.5 Å, and a metal's contacts with metals, Si or Ge aren't listed.", "this_charge's_mean_energy_over_the_stablest_at_mid-gap_eV": {"r²SCAN": 0.0, "HSE06": 0.0}, "mean_barrier_eV": {"r²SCAN": 1.08, "r²SCAN+rVV10": 1.07, "PBEsol": 0.99, "HSE06": 1.08, "DD-PBE0": 1.03}, "methods_spread_percent_of_r²SCAN's": 8, "methods_agree_on_the_cells'_order": true, "rates": {"about": "log₁₀ of the rate a second of such a move, from each method's mean barrier, with an assumed prefactor of 10¹³ a second, no field, and the film and the charge unchanged. An error of 0.2 eV is 1.5 powers of ten at 400 °C.", "100 °C": {"r²SCAN": -1.6, "r²SCAN+rVV10": -1.5, "PBEsol": -0.4, "HSE06": -1.6, "DD-PBE0": -0.9, "r²SCAN's_slowest_and_fastest_cells": [-3.5, 0.3]}, "400 °C": {"r²SCAN": 4.9, "r²SCAN+rVV10": 5.0, "PBEsol": 5.6, "HSE06": 4.9, "DD-PBE0": 5.3, "r²SCAN's_slowest_and_fastest_cells": [3.9, 6.0]}}, "by_cell": {"cell 1": {"search": "5 paths that a learned potential proposed, 244 pulls and 10 bands met 103 sites and 33 converged saddles, in 10,838 force calls, of which the last 3,710 gained little or nothing.", "barrier_eV": {"r²SCAN": 1.22, "r²SCAN+rVV10": 1.23, "PBEsol": 1.15, "HSE06": 1.17, "DD-PBE0": 1.14, "RPA on r²SCAN's orbitals, at Γ only, with a screening cutoff of 400 eV": 1.23}, "r²SCAN": {"lowest_site": {"film's_bonds_changed": {"broken": {"Na–O": 8}, "made": {"Na–O": 8}}, "neighbours_Å": "O 2.67, O 2.71, O 2.72, O 2.76, O 2.92, O 2.93, O 3.09", "guest's_Bader_charge_e": 0.86, "cell's_moment_μB": 0, "film's_strain_energy_eV": 1.4, "atoms_within_3.6_Å_of_the_guest_xyz": "O 1.17 1.05 -2.16; O -1.74 -0.25 2.07; O -0.93 -1.35 -2.17; O 1.76 -1.93 0.88; O 1.73 1.08 2.08; O 0.31 2.85 0.61; O -0.57 -3.03 -0.04; Si -0.45 -2.74 -1.67; Si 0.70 2.42 2.08; Na 1.51 -1.04 -2.84; Si 1.15 -3.19 0.15; O 3.29 0.89 -0.18; Na 1.99 2.67 -0.81; Na -1.80 -2.45 1.79; O 1.22 -2.96 -1.58; Na -1.68 3.11 -0.52"}, "highest_top": {"distance_from_the_lowest_site_Å": 1.8, "film's_bonds_changed_since_then": {"broken": {"Na–O": 6}, "made": {"Na–O": 4}}, "neighbours_Å": "O 2.51, O 2.53, O 2.63, Na 2.74, O 2.76, O 2.77, O 3.18", "guest's_Bader_charge_e": 0.85, "cell's_moment_μB": 0, "film's_strain_energy_eV": 1.56, "atoms_within_3.6_Å_of_the_guest_xyz": "O 1.54 1.95 0.35; O 1.99 -1.53 -0.27; O -0.43 -2.29 -1.23; Na -2.53 -0.72 -0.75; O -2.43 0.40 1.25; O -0.90 2.47 0.88; Si -1.68 1.59 1.97; Si 1.32 -2.51 -1.33; O -1.30 -0.37 -2.88; Na 2.60 -0.56 1.77; Si 0.47 3.22 0.48; Si -0.54 -1.73 -2.78; O -0.58 1.16 3.10"}, "hops": [{"top_eV": 1.22, "neighbours_at_the_top_Å": "O 2.51, O 2.53, O 2.63, Na 2.74, O 2.76, O 2.77, O 3.18", "next_site_eV": 0.5, "neighbours_there_Å": "O 2.60, O 2.61, O 2.65, O 2.74, O 3.15, O 3.22, Na 3.88", "guest_moves_Å": 4.0, "film's_largest_move_Å": 1.9, "lesser_sites_passed": 3}, {"top_eV": 0.66, "neighbours_at_the_top_Å": "O 2.53, O 2.58, O 2.72, O 2.75, Na 2.89, O 3.12, O 3.17, Na 3.92", "next_site_eV": 0.21, "neighbours_there_Å": "O 2.60, O 2.63, O 2.73, O 2.87, O 2.88, Na 2.95, Na 3.05, O 3.13, Na 3.81, Na 3.91", "guest_moves_Å": 0.4, "film's_largest_move_Å": 2.2}, {"top_eV": 0.68, "neighbours_at_the_top_Å": "O 2.53, O 2.53, O 2.72, O 2.78, O 2.89, O 3.09, O 3.29", "next_site_eV": 0.51, "neighbours_there_Å": "O 2.53, O 2.54, O 2.65, O 2.75, O 2.78, Na 3.05, O 3.18, O 3.20", "guest_moves_Å": 3.3, "film's_largest_move_Å": 2.9, "lesser_sites_passed": 2}, {"top_eV": 0.98, "neighbours_at_the_top_Å": "O 2.55, O 2.56, O 2.66, O 2.68, O 2.79, O 3.01, Na 3.16", "next_site_eV": 0.16, "neighbours_there_Å": "O 2.57, O 2.65, O 2.80, O 2.86, O 2.98, O 3.03, Na 3.04, Na 3.06, O 3.06, Na 3.12", "guest_moves_Å": 2.8, "film's_largest_move_Å": 3.8, "lesser_sites_passed": 6}, {"top_eV": 1.05, "neighbours_at_the_top_Å": "O 2.55, O 2.66, O 2.75, O 2.98, Na 3.00, O 3.06, O 3.23, Na 3.40", "next_site_eV": 0.57, "neighbours_there_Å": "O 2.48, O 2.52, O 2.59, O 2.71, O 2.80, O 2.91, O 2.93, O 2.94, Na 3.05", "guest_moves_Å": 3.4, "film's_largest_move_Å": 2.5, "lesser_sites_passed": 3}, {"top_eV": 1.19, "neighbours_at_the_top_Å": "O 2.52, O 2.56, O 2.72, O 2.79, O 2.79, Na 2.86, O 2.99, O 3.10, O 3.23", "next_site_eV": 0.71, "neighbours_there_Å": "O 2.66, O 2.68, O 2.71, O 2.78, O 2.82, Na 2.91, O 3.02, O 3.04, O 3.07", "guest_moves_Å": 3.5, "film's_largest_move_Å": 1.9}], "film's_bonds_changed_at_the_end": {"broken": {"Na–O": 12}, "made": {"Na–O": 11}}, "lasting_change_in_the_film_eV": -0.6}}, "cell 2": {"search": "162 pulls and 8 bands met 40 sites and 9 converged saddles, in 4,441 force calls, of which the last 3,730 gained little or nothing.", "barrier_eV": {"r²SCAN": 0.94, "r²SCAN+rVV10": 0.91, "PBEsol": 0.84, "HSE06": 0.99, "DD-PBE0": 0.92}, "r²SCAN": {"lowest_site": {"film's_bonds_changed": {"broken": {"Na–O": 2}, "made": {"Na–O": 1}}, "neighbours_Å": "O 2.66, O 2.73, O 2.99, O 3.00, Na 3.04, O 3.28, O 3.29", "guest's_Bader_charge_e": 0.88, "cell's_moment_μB": 0, "film's_strain_energy_eV": 0.93, "atoms_within_3.6_Å_of_the_guest_xyz": "O 1.87 0.30 -1.86; O -0.92 1.25 2.25; O -1.14 2.04 -1.87; O -0.77 -2.86 0.53; Na -1.70 0.00 -2.51; O -1.68 -2.11 -1.86; O 2.91 -0.05 1.53; Na 2.33 2.21 -1.00; O -2.90 -0.46 1.67; Si -2.08 0.36 2.87"}, "highest_top": {"distance_from_the_lowest_site_Å": 3.5, "film's_bonds_changed_since_then": {"broken": {"Na–O": 6}, "made": {"Na–O": 10}}, "neighbours_Å": "O 2.44, O 2.45, O 2.58, O 2.78, O 2.86, Na 3.08", "guest's_Bader_charge_e": 0.85, "cell's_moment_μB": 0, "film's_strain_energy_eV": 1.54, "atoms_within_3.6_Å_of_the_guest_xyz": "O -1.49 -1.51 -1.19; O 0.84 1.13 2.01; O 1.46 1.64 -1.36; O -0.01 -1.38 2.41; O -0.84 2.68 -0.56; Na -2.09 1.36 -1.81; Si 0.55 0.02 3.07; Na 0.42 -2.94 -1.21; Si 0.70 3.04 -0.82; O 2.99 -0.41 -1.70; Na 2.76 1.86 1.12"}, "hops": [{"top_eV": 0.94, "neighbours_at_the_top_Å": "O 2.44, O 2.45, O 2.58, O 2.78, O 2.86, Na 3.08", "next_site_eV": 0.68, "neighbours_there_Å": "O 2.54, O 2.60, O 2.64, O 2.72, O 2.80, Na 2.84, O 3.14, O 3.21", "guest_moves_Å": 4.3, "film's_largest_move_Å": 1.3, "lesser_sites_passed": 1}, {"top_eV": 0.81, "neighbours_at_the_top_Å": "O 2.52, O 2.65, O 2.67, O 3.00, Na 3.02, O 3.14, Na 3.22, O 3.24, O 3.26", "next_site_eV": 0.04, "neighbours_there_Å": "O 2.63, O 2.66, O 2.72, O 2.96, Na 3.06, O 3.11, O 3.22, O 3.28", "guest_moves_Å": 3.2, "film's_largest_move_Å": 1.3}, {"top_eV": 0.54, "neighbours_at_the_top_Å": "O 2.52, O 2.57, O 2.71, Na 2.79, O 3.15", "next_site_eV": 0.0, "neighbours_there_Å": "O 2.66, O 2.73, O 2.99, O 3.00, Na 3.04, O 3.28, O 3.29", "guest_moves_Å": 3.3, "film's_largest_move_Å": 1.7}], "film's_bonds_changed_at_the_end": "none", "lasting_change_in_the_film_eV": 0.0}}}, "run_times": ["further relaxations at one charge, in r²SCAN at the searches' cutoff, in our DFT code, 2 runs (109 atoms): 1,053 to 1,445 s each on 8 vCPUs (AMD EPYC 9755).", "a stretch of the search for hops, in r²SCAN at the searches' cutoff, in our DFT code, 5 runs (109 atoms): 3,330 to 7,692 s each on 16 vCPUs (AMD EPYC, Intel Xeon, Intel Xeon 6975P-C, Intel Xeon Platinum 8259CL).", "searches for saddles and their ends with a learned potential, and not DFT, 2 runs (109 atoms): 530 to 675 s each on one shared H100.", "saddles from proposed paths, in r²SCAN at the searches' cutoff, in our DFT code (109 atoms): 3,181 s on 8 vCPUs (Intel Xeon).", "single points in r²SCAN, with the search for lower states, in our DFT code, 6 runs (108 to 109 atoms): 100 to 717 s each on 8 vCPUs (Intel Xeon).", "single points in r²SCAN, then r²SCAN+rVV10, then PBEsol, with the search for lower states, in our DFT code, 6 runs (109 atoms): 86 to 401 s each on 8 vCPUs (AMD EPYC, Intel Xeon).", "single points in HSE06, then DD-PBE0, with the search for lower states, in our DFT code, 6 runs (109 atoms): 14 to 22 s each on one H100.", "relaxations of the film with the guest taken out, in r²SCAN at the searches' cutoff, in our DFT code, 2 runs (108 atoms): 394 to 834 s each on 4 vCPUs (AMD EPYC, Intel Xeon).", "single point with r²SCAN, then the RPA, in our DFT code, 3 runs (109 atoms): 38 to 43 s each on one H100."]}